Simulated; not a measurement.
{"material": "P2₁/m Ir₄Si₅(001) on Fm-3m Pb(111)", "family": "joints between two conductors", "design": {"substrate": "Pb", "film": "Ir4Si5", "fit": 1}, "method": "One abrupt interface between two stoichiometric slabs in vacuum, at 0 K, with the film strained to the substrate. Indices are on the axes of each space group's standard setting. Each crystal was relaxed beforehand in r²SCAN+rVV10 in VASP. The learned potential PET-MAD ranked its faces and endings, and with D3 chose the arrangement, and but for magnetic metals and some other magnets set the film's thinning and inner displacements and each slab's far face, which DFT holds as they are. r²SCAN+rVV10 in our DFT code (PAW, 480 eV, dipole correction) relaxed up to 6 Å on each side of the interface, and the same atoms of each slab alone, for up to three pairs of endings. The values are those of the pair with the highest work of separation less the cost of its two cuts, which is the potential's less what the bare slabs gain in DFT.", "check_against_measurements": {"summary": "The works were compared with published values for 30 pairs. The 6 pairs of solid elements, whose values rest on estimated surface energies, were 0.27 J/m² off (root mean square), but the 24 of a metal on a carbide, nitride or boride, mostly measured as liquid drops and then raised by 28% (the median by which the solid metals' calculated surface energies exceed their liquids' measured surface tensions), were 1.3 J/m² too high on average, and their differences hardly beat predicting none (1.15 against 1.26 J/m²). The work functions of 41 faces, nearly all of elements, were 0.31 eV off, and 0.11 eV too low on average. Works between other compounds, and the distance, are unchecked. About a fifth of the library was added after this comparison: most of its magnets, ordered alloys and semimetals, every crystal of over 24 atoms, and those with Pr, Nd or a noble gas.", "properties": {"work of separation": {"bar": "missed, with an error in a change of 1.18 J/m², against a bar of 0.45 and 1.44 for predicting no change", "least_change_taken_as_resolved": "1.45 J/m²"}, "contact potential": {"bar": "missed, with an error in a change of 0.41 eV, against a bar of 0.30 and 0.82 for predicting no change", "least_change_taken_as_resolved": "0.45 eV"}}}, "warnings": ["Nothing tests how far the two crystals would react in time, or whether this interface could be grown. Other faces, endings or oxygen contents can give very different values."], "substrate": {"formula": "Pb", "space_group": "Fm-3m", "lattice_lengths_A": [4.963, 4.963, 4.963], "face": "(111)", "cells_in_the_ending": 1, "outer_planes_before_relaxing": "Pb, Pb at 2.9 Å", "bare_work_function_eV": 3.68}, "film": {"formula": "Ir4Si5", "space_group": "P2_1/m", "lattice_lengths_A": [5.893, 3.611, 12.346], "face": "(001)", "cells_in_the_ending": 1, "outer_planes_before_relaxing": "Si, Ir at 0.3 Å, Ir at 1.5 Å, Si at 1.9 Å", "on_the_relaxed_bare_face": "each element's outermost atom lies at a depth of 0.0 Å for Si and 0.4 Å for Ir", "note": "The lattice lengths are the unstrained crystal's, and the bare levels the strained film's.", "bare_work_function_eV": 4.72}, "fit": "1 cell of Ir₄Si₅(001) on 2 of Pb(111), with [010] along [10-1], in 21.3 Å² and 28 atoms; the film is strained by +3.1% and −2.8% in the plane and +0.2% along its normal", "values": {"work_of_separation_J_per_m2": 1.95, "shortest_distance_across_A": 3.0, "contact_potential_eV": 1.03}, "standard_errors": {}, "definitions": {"work_of_separation_J_per_m2": "The energy to part the interface into two relaxed slabs, with the film still strained.", "shortest_distance_across_A": "The shortest distance between an atom of the substrate and one of the film.", "contact_potential_eV": "The film's work function less the substrate's, on the bare faces that join."}, "search": ["the learned potential PET-MAD, with D3's dispersion, relaxed 48 placings of 3 pairs of endings, and has a work of separation of 2.06 J/m² for this one", "Ir₄Si₅ ends, before relaxing and in one cell of its face, in Si, Ir at 0.3 Å, Ir at 1.5 Å, Si at 1.9 Å"], "other_endings": ["in the same DFT with Ir₄Si₅ ending in Ir, Si at 0.3 Å, Si at 1.1 Å, Si at 2.1 Å, which ranks 0.22 J/m² behind: contact potential +1.42 eV and work of separation 1.86 J/m², with a bare work function of 5.11 eV for Ir₄Si₅ and Ir–Pb nearest across (its joined cell's furthest atom, of Pb, moved 0.58 Å)", "in the same DFT with Ir₄Si₅ ending in Si, Si at 1.0 Å, Ir₂ at 1.6 Å, Si at 2.7 Å, which ranks 0.34 J/m² behind: contact potential +0.63 eV and work of separation 1.61 J/m², with a bare work function of 4.31 eV for Ir₄Si₅ and Si–Pb nearest across (its joined cell's furthest atom, of Pb, moved 0.46 Å)"], "bonding": "shortest distance across 3.00 Å (Ir–Pb, the film's atom first); contacts within 1.17 times their covalent radii and 0.7 Å of both atoms' shortest: Ir–Pb 18.8 per nm² at 3.00–3.18 Å", "structure": {"cell_A": [[3.509, 0.0, 0.0], [0.0, 6.078, 0.0], [0.0, 0.0, 38.4]], "symbols": "Pb Pb Pb Pb Pb Pb Pb Pb Pb Pb Si Si Ir Ir Si Si Ir Ir Si Si Ir Ir Si Si Si Ir Ir Si", "substrate_atoms": 10, "positions_from_the_learned_potential_A": [[0.01, 2.03, 6.76], [0.0, 0.0, 9.52], [1.75, 1.01, 12.44], [3.5, 1.98, 15.15], [3.48, 0.13, 19.0], [1.77, 5.07, 6.76], [1.76, 3.04, 9.52], [0.0, 4.05, 12.44], [1.71, 5.11, 15.3], [1.74, 3.07, 18.0], [3.48, 4.15, 31.64], [1.73, 1.21, 30.78], [3.48, 5.94, 30.11], [1.72, 3.49, 30.14], [3.48, 2.15, 29.04], [1.73, 5.13, 28.31], [3.48, 0.42, 27.37], [1.73, 2.87, 27.35], [3.48, 4.22, 26.45], [1.73, 1.07, 25.73], [3.48, 5.8, 24.61], [1.73, 3.38, 24.58], [3.48, 2.0, 24.02], [1.73, 5.26, 22.98], [1.73, 2.6, 22.27], [3.48, 0.99, 21.88], [1.72, 4.47, 20.78], [3.48, 2.94, 20.41]], "relaxed_positions_A": [[0.01, 2.03, 6.76], [0.0, 0.0, 9.52], [1.75, 1.01, 12.44], [3.5, 1.99, 15.12], [3.48, 0.2, 18.99], [1.77, 5.07, 6.76], [1.76, 3.04, 9.52], [0.0, 4.05, 12.44], [1.74, 5.2, 15.27], [1.73, 3.06, 17.98], [3.48, 4.18, 31.65], [1.73, 1.24, 30.79], [3.48, 5.98, 30.12], [1.73, 3.52, 30.15], [3.48, 2.18, 29.05], [1.73, 5.17, 28.32], [3.48, 0.45, 27.37], [1.73, 2.9, 27.36], [3.48, 4.26, 26.46], [1.73, 1.11, 25.74], [3.48, 5.84, 24.61], [1.73, 3.41, 24.58], [3.48, 2.03, 24.01], [1.73, 5.3, 23.0], [1.73, 2.64, 22.26], [3.48, 1.04, 21.87], [1.73, 4.55, 20.79], [3.48, 3.03, 20.44]], "largest_force_eV_per_A": 0.017}, "run_times": ["structure search with the learned potential PET-MAD and D3 (28 atoms): 101 s on 16 vCPUs (AMD EPYC).", "r²SCAN+rVV10 relaxation of a slab in our DFT code, 7 runs (10 to 28 atoms): 25 to 88 s each on 16 vCPUs (AMD EPYC, Intel Xeon).", "r²SCAN+rVV10 single point of a slab in our DFT code, 7 runs (10 to 28 atoms): 14 to 83 s each on 16 vCPUs (AMD EPYC, Intel Xeon)."]}